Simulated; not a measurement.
{"formula": "Cs2NaAl3F12", "space_group": "R-3m", "property": "relaxed structure and formation energy", "method": {"name": "r²SCAN", "program": "dft", "known_error": "On oxides and halides in our tests, it missed measured formation enthalpies by 0.07 eV per atom and volumes by 1% on average. Its competing phases and elements may have used any of our builds. Put on one zero, their energies agreed within 0.13 meV per atom in nine of ten, but about one magnetic run in fifty ended in another state."}, "notes": ["A learned potential took the relaxation's first steps, and DFT finished it. No distortion of lower symmetry was looked for, except any that an order of spins or orbitals brings, so the crystal may be unstable against one.", "The hull is built from a list of measured and predicted phases of these elements, in the same method. Most of those were relaxed by a learned potential and then loosely by DFT, which in a few left the potential's cell as it was.", "A label such as F1 counts that element's sites, in the structure's order.", "The formation energy is relative to bcc Cs, bcc Na, fcc Al and F₂ molecules.", "Our list of phases has no other structure of this formula, so none was compared.", "The gap of a halide in r²SCAN is typically 25 to 35% too narrow, by our tests."], "values": {"formation_energy_eV_per_atom": -3.668, "energy_above_hull_meV_per_atom": 0, "cohesive_energy_eV_per_atom": 4.99, "band_gap_eV": 8.15, "gap_is_direct": false, "least_direct_gap_eV": 8.18, "density_g_per_cm3": 3.82, "volume_Å3_per_atom": 14.43, "magnetic_order": "none", "dimensions_of_bonding": 3, "is_polar": false, "nearest_neighbours_Å": {"Al–F": 1.76, "Na–F": 2.28, "Cs–F": 3.03}, "neighbours": {"Cs": "15 F at 3.03 to 3.55 Å [3 more F at 4.04 Å]", "Na": "6 F at 2.28 Å [NaF₆ octahedron]", "Al": "6 F (2 at 1.76 and 4 at 1.83 Å) [AlF₆ octahedron]", "F1": "2 Al at 1.83 Å (147° apart) and 2 Cs at 3.29 and 3.44 Å", "F2": "1 Al at 1.76 Å, 1 Na at 2.28 Å and 3 Cs (1 at 3.03 and 2 at 3.55 Å)"}, "shortest_distances_of_other_pairs_Å": {"Al–Al": 3.51, "Na–Al": 3.65}, "lowest_mixture_of_other_formulas": [{"formula": "CsAlF4", "space_group": "P-62m", "share_of_atoms": 0.667, "formation_energy_eV_per_atom": -3.653, "structure_is_from": "the Materials Project"}, {"formula": "Na5Al3F14", "space_group": "P4/mnc", "share_of_atoms": 0.244, "formation_energy_eV_per_atom": -3.521, "structure_is_from": "the Materials Project"}, {"formula": "AlF3", "space_group": "R-3c", "share_of_atoms": 0.089, "formation_energy_eV_per_atom": -3.87, "structure_is_from": "the Materials Project"}], "energy_above_that_mixture_meV_per_atom": -28}, "measured": ["Measured at an unlisted temperature: a = 7.026 Å and c = 18.243 Å (Courbion et al., Acta Crystallographica B, 1976; COD 1000492). The relaxed volume is 0.1% smaller. In the measured cell, the relaxed fractional coordinates put every atom within 0.02 Å of its measured place.", "Measured: volume 14.44 Å³/atom (diffraction)."], "structure": {"cell": {"a": 7.026, "c": 18.229}, "sites": [["Cs", "6c", 0, 0, 0.3785], ["Na", "3a", 0, 0, 0], ["Al", "9d", 0.5, 0, 0.5], ["F", "18h", 0.1251, 0.8749, 0.173], ["F", "18h", 0.1545, 0.8455, 0.9295]], "relaxed_in": "r²SCAN", "before_relaxation": {"source": "a measured one from the Crystallography Open Database", "space_group": "R-3m", "cell": {"a": 7.026, "c": 18.243}, "sites": [["Cs", "6c", 0, 0, 0.3788], ["Na", "3a", 0, 0, 0], ["Al", "9d", 0.5, 0, 0.5], ["F", "18h", 0.1245, 0.8755, 0.1723], ["F", "18h", 0.1558, 0.8442, 0.9289]]}}, "notes_on_the_results": {"notes": ["Through its 6 F, Na shares corners with 6 Al. Through its 6 F, Al shares corners with 2 Na and 4 Al (Al–F–Al 147°). That count leaves out Cs.", "The relaxed crystal is itself among the listed phases, one from the Materials Project, and the Materials Project or the COD lists a sample in its space group.", "No moments survive from a start with parallel spins.", "The band gap is indirect, from a point near k = (0, 0.22, 0.94) to Γ. The least direct gap lies at Γ. Here k is in the reciprocal axes of the conventional cell."]}, "run_times": {"relaxation_and_ground_state": ["r²SCAN single point, 2 runs (18 atoms): 7 s (50 k-points, spin-polarised) and 9 s (162 k-points) on 4 vCPUs (AMD EPYC).", "r²SCAN relaxation (18 atoms, 50 k-points, 5 steps): 8 s on 4 vCPUs (AMD EPYC).", "r²SCAN single point with band energies, 2 runs (18 atoms, 50 k-points): 7 s (bands at 20 k-points) and 11 s (bands at 33 k-points) on 4 vCPUs (AMD EPYC).", "Together these used 2.8 vCPU-minutes."]}}